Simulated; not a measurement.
{"formula": "AuBr", "space_group": "I4_1/amd", "property": "effective masses", "method": {"name": "r²SCAN+rVV10 without spin–orbit coupling or phonons, as the bare bands' conductivity masses, averaged over each edge's carriers at 300 K", "program": "The DFT code and BoltzTraP2 26.3.1", "known_error": "In our tests against HSE06 with spin–orbit coupling, r²SCAN's mean masses were 8% off for the electrons of 12 semiconductors and 13% off for the holes of nine, which were mostly too light."}, "notes": ["A carrier's mass is the harmonic mean over directions.", "The distance to the next band is the least at one k-point, among the states within 0.1 eV of the edge.", "Spin–orbit coupling on its heavy atoms can change the masses markedly.", "The remaining notes are on the crystal's structure and ground state.", "A real form can lie above another if it is made at high pressure or temperature. DFT can also misrank two forms, as r²SCAN puts rutile above anatase, and hcp Co above bcc.", "In our tests on compounds of Rh, Ir, Pd, Pt or Au with oxygen or a halogen, the gap in r²SCAN+rVV10 was typically 30 to 50% narrower than HSE06's, which may itself be too wide.", "With spin–orbit coupling a gap in r²SCAN+rVV10 is usually too narrow, so it needn't be nearer the real one than the gap without."], "structure": {"origin_choice": 2, "cell": {"a": 6.946, "c": 9.143}, "sites": [["Au", "8c", 0, 0, 0], ["Br", "8e", 0, 0.25, 0.1848]], "relaxed_in": "r²SCAN+rVV10", "starting_structure": "a measured one from the Crystallography Open Database"}, "values": {"electron_mass_mₑ": 0.2, "electron_masses_by_direction_mₑ": {"in the ab plane": 0.22, "along c": 0.18}, "electron_density_of_states_mass_mₑ": 0.2, "effective_density_of_conduction_states_at_300_K_per_cm3": 2.2e+18, "conduction_bottom_at": "Γ", "distance_to_the_next_conduction_band_eV": 0.17, "hole_mass_mₑ": 0.69, "hole_masses_by_direction_mₑ": {"in the ab plane": 2.8, "along c": 0.28}, "hole_density_of_states_mass_mₑ": 1.2, "effective_density_of_valence_states_at_300_K_per_cm3": 3.4e+19, "valence_top_at": "Γ", "distance_to_the_next_valence_band_eV": 0.46}, "ground_state": {"method": "r²SCAN+rVV10", "program": "dft", "energy_above_hull_meV_per_atom": 34, "magnetic_order": "none"}, "notes_on_the_results": {"notes": ["The remaining notes are on the crystal's structure and ground state.", "Another structure of this formula, a measured one (COD 1510610) in space group P4_2/ncm, lies 25 meV per atom below the crystal."]}, "run_times": {"this_property": ["r²SCAN+rVV10 single point with band energies (8 atoms, 75 k-points, bands at 30 k-points): 11 s on 4 vCPUs (AMD EPYC).", "r²SCAN+rVV10 single point with band energies, 5 runs (8 atoms, 75 k-points): from 7 s (bands at 132 k-points) to 12 s (bands at 320 k-points) on 16 vCPUs (AMD EPYC), summing to 46 s.", "BoltzTraP2, band interpolation and Boltzmann transport (8 atoms, 4 bands, 388 irreducible k-points): 9 s on 4 vCPUs (AMD EPYC).", "Together these used 14 vCPU-minutes."]}}